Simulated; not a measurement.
{"formula": "LiPdF6", "space_group": "R-3", "property": "optical response and colour of a metal", "method": {"name": "r²SCAN", "program": "dft", "known_error": "In our tests on 21 metals, its reflectance near 633 nm missed the measured one by 4 percentage points in the median, but by 19 to 28 in copper, TiN and AuAl₂, and in an earlier test by 38 in VN."}, "notes": ["The spectrum is that of independent particles, without local fields or spin–orbit coupling. The free electrons' damping isn't calculated, but taken as 0.1 eV. The transitions between bands are smeared by 0.1 eV, and their lifetimes, which would smooth peaks and dips, are left out.", "A reflectance is a flat surface's at normal incidence, and the colour is that of its mirror reflection in daylight. They and ε are means over polarisations. The film is free-standing and has that mean ε, and the sunlight is AM1.5G. The sphere is far smaller than the wavelength, and a value for a range is a mean over photon energy. The dip is the lowest clear local minimum from 390 to 750 nm, and its place is only rough.", "These are the figures of the magnetic order that is given, and can change much with that order. The plasma energy and colour can be far off if the moments are false.", "The lowest plasmon is taken as the first energy at which ε₁ rises through zero with an ε₂ under 2, or under 5 if that zero is sharp. The strongest peak of energy loss can lie far higher.", "The remaining notes are on the crystal's structure and ground state.", "Without a U, r²SCAN can turn an insulating oxide or halide with moments into a metal.", "r²SCAN can give a metal moments that are too large, or that the real one lacks, and can choose the wrong order."], "caution": "The crystal's structure or ground state is in some doubt; see the notes after the results.", "values": {"unscreened_plasma_energy_of_free_electrons_eV": 1.31, "least_unscreened_plasma_energy_over_polarisations_eV": 1.21, "polarisation_of_plasmon_and_onset": "along c", "lowest_plasmon_eV": 0.87, "interband_onset_eV": null, "width_of_clear_window_above_plasmon_eV": 0.28, "reflectance_percent": {"450 nm": 11, "550 nm": 6, "633 nm": 9, "650 nm": 9}, "permittivity_at_633_nm": {"ε1": 2.2, "ε2": 1.6}, "dip_in_reflectance": {"wavelength_nm": 570, "reflectance_percent": 6}, "interband_ε2": {"0.5 eV": 3.5, "0.75 eV": 0.04, "1 eV": 0.26, "1.25 eV": 1.4, "1.5 eV": 1.9, "2 eV": 1.5, "3 eV": 1.2, "5 eV": 3.6}, "colour_CIELAB": {"L*": 31, "a*": 10, "b*": -13, "C*": 16}, "sunlight_absorbed_by_an_opaque_piece_percent": 84, "daylight_through_a_10_nm_film_percent": 91, "width_of_hyperbolic_range_eV": 0.0, "absorption_of_a_small_sphere_in_water_um2_per_um3": {"400 to 700 nm": 5.0, "700 to 1350 nm": 5.1}, "mean_interband_ε2_from_800_to_2500_nm": 0.93}, "structure": {"cell": {"a": 4.908, "c": 13.351}, "sites": [["Li", "3a", 0, 0, 0], ["Pd", "3b", 0, 0, 0.5], ["F", "18f", 0.0139, 0.3611, 0.2479]], "relaxed_in": "r²SCAN", "starting_structure": "a calculated one, made by putting other elements into a structure from the Materials Project or the Crystallography Open Database and relaxing it with the learned potential PET-OMat"}, "ground_state": {"method": "r²SCAN", "program": "dft", "energy_above_hull_meV_per_atom": 0, "magnetic_order": "ferromagnetic"}, "notes_on_the_results": {"notes": ["The free electrons' plasma energy is 1.31 eV (1.2 across c and 1.5 along c). The plasmon is given for light polarised along c, where the crystal conducts best. With the transitions between bands, the lowest plasmon lies at 0.87 eV, where that polarisation's ε₁ rises through zero and ε₂, with the free electrons' part, is 0.36. By axis, the lowest plasmons are: 0.82 eV across c and 0.87 eV along c.", "Up to 8 eV, the mean ε₂ of the transitions between bands has local peaks of 2.2 at 1.7 eV, 1.7 at 3.2 eV, 5.0 at 4.5 eV and 13 at 6.0 eV. For light polarised along c, the ε₂ of the transitions between bands is already over 1 at 0.3 eV, the lowest energy that is looked at, so no onset is given. But it falls under 1 higher up. Counting only energies below 5 eV, it stays there longest from 2.20 eV, and that stretch ends at 2.96 eV. It stays under 1 from the plasmon up to 1.15 eV, which is a clear window of 0.28 eV.", "At 633 nm, depending on the polarisation, it reflects 9% across c and 7% along c, a contrast of 2 points.", "Between 0.5 and 5 eV, a small sphere of it in water absorbs with its most prominent peak at 0.67 eV, where its cross-section for each volume is 75 μm² per μm³ and ε is −3.3 + 0.74i for the polarisation that absorbs most. The sphere's plasmon needs ε₁ near −3.5 and a small ε₂.", "The remaining notes are on the crystal's structure and ground state.", "The Pd ions lie on a symmetry axis and, by a rough count from the net moment, may have their d level partly filled. Uniform strains that split it led to no clearly lower state, but no run started from a Jahn–Teller distortion that alternates from ion to ion. So r²SCAN could have missed a gap that needs such a distortion, or an order of the orbitals or charges."]}, "run_times": {"this_property": ["r²SCAN single point with independent-particle optics (8 atoms, 1,024 k-points, 68 bands, k·p interpolation between the k-points, spin-polarised): 33 s on 16 vCPUs (Intel Xeon)."]}}